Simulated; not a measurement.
{"formula": "ZrPdIn", "space_group": "P-62m", "property": "electric field gradients and quadrupole couplings", "method": {"name": "r²SCAN", "program": "our DFT code", "known_error": "In our tests on 74 crystals, 83 quadrupole couplings of various elements lay typically 10% from the measured ones, and within 25% four times in five, though small ones can be far off."}, "notes": ["The gradients are for atoms at rest. Vzz is the tensor's principal value of largest size. A coupling is the size of eQVzz/h, for the isotope's tabulated quadrupole moment Q (Stone, IAEA, INDC(NDS)-0833, 2021). A site's number counts its element's sites in the structure's order.", "Spin–orbit coupling is left out, which can move the gradients at and beside In. In our tests it moved some heavy elements' by next to nothing, and Bi's in Bi₂Se₃ by over half."], "caution": "Some of these results are doubtful; see the notes after them.", "values": {"sites": {"Zr": {"Vzz_1e21_V_per_m2": 2.95, "asymmetry": 0.0, "isotope": "91Zr", "quadrupole_coupling_size_MHz": 12.5, "highest_NQR_line_MHz": 3.76}, "Pd1": {"Vzz_1e21_V_per_m2": 5.26, "asymmetry": 0.0, "isotope": "105Pd", "quadrupole_coupling_size_MHz": 83.9, "highest_NQR_line_MHz": 25.2}, "Pd2": {"Vzz_1e21_V_per_m2": 7.6, "asymmetry": 0.0, "isotope": "105Pd", "quadrupole_coupling_size_MHz": 121, "highest_NQR_line_MHz": 36.4}, "In": {"Vzz_1e21_V_per_m2": 5.58, "asymmetry": 0.79, "Vzz_axis": "along c", "isotope": "115In", "quadrupole_coupling_size_MHz": 104, "highest_NQR_line_MHz": 16.4}}}, "structure": {"cell": {"a": 7.513, "c": 3.579}, "sites": [["Zr", "3f", 0.3988, 0, 0], ["Pd", "1a", 0, 0, 0], ["Pd", "2d", "1/3", "2/3", 0.5], ["In", "3g", 0.7312, 0, 0.5]], "relaxed_in": "r²SCAN", "starting_structure": "a calculated one from the Alexandria database"}, "ground_state": {"method": "r²SCAN", "program": "our DFT code", "energy_above_hull_meV_per_atom": 7, "magnetic_order": "none"}, "notes_on_the_results": {"notes": ["By Löwdin's projections, In's p orbital along the axis of Vzz holds 0.80 electrons, and the two across it 0.88 each on average. These counts move charge from anions to cations, so they compare only between sites with like neighbours, and to about 0.03 electron. In our tests an imbalance of under 0.2 electron followed the gradient poorly.", "The gradient at Pd1 and Pd2 is what is left of large parts that cancel. In our repeats of gradients over 0.3 × 10²¹ V/m² that passed our other checks, our DFT code's and VASP's sizes differed by over a quarter at 3 of 36 sites of Pd and 12 of 55 of Pt.", "At Zr, Pd1 and Pd2, a coarser mesh of k-points may change the gradient by up to a quarter, or by 0.04 × 10²¹ V/m² where it is small.", "The remaining notes are on the crystal's structure and ground state.", "The crystal lies 7 meV per atom above another structure of this formula, one from our own calculations in space group P-62c."]}, "run_times": {"this_property": ["Our DFT code, r²SCAN single point with electric field gradients (9 atoms, 2,783 k-points): 20 s on 16 vCPUs (AMD EPYC).", "Our DFT code, r²SCAN single point with electric field gradients (9 atoms, 1,458 k-points): 44 s on 4 vCPUs (AMD EPYC).", "Our DFT code, r²SCAN single point (9 atoms, 686 k-points): 31 s on 4 vCPUs (AMD EPYC).", "Together these used 10 vCPU-minutes."]}}